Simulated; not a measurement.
{"formula": "Sc5Co2Sb", "space_group": "I4/mcm", "property": "magnetocrystalline anisotropy and orbital moments", "method": {"name": "r²SCAN with spin–orbit coupling, in the projected form, by second variation, summed by tetrahedra, without the spins' canting", "program": "dft", "known_error": "On 20 ferromagnetic metals in our tests, given their measured structures and orders, it had the measured easy direction for 16 and the anisotropy constant within a factor of two for 10, but another order can reverse its sign. r²SCAN has no unique form for spins that can tilt. On 60 random magnets with small cells, in the DFT code but with smearing, older PAW data and coarser k-meshes, the spin–orbit part in its multicollinear form, which we trust less, differed from the projected form's by a median of 21%, and had the other sign for 6."}, "notes": ["The anisotropy is for 0 K, and includes the dipolar energy. We haven't tested the orbital moments against measurements.", "An element's sites are numbered as they come in the structure.", "The remaining notes are on the crystal's structure and ground state.", "r²SCAN puts the magnetic metals Cr, Fe and Co too low in energy beside many of their compounds, so one that has been made can seem unstable, most of all where that element is among its competing phases.", "r²SCAN can give a metal moments that are too large, or that the real one lacks, and can choose the wrong order."], "values": {"anisotropy_constant_MJ_per_m3": 0.11, "anisotropy_energy_meV_per_magnetic_atom": 0.057, "easy_axis": "c", "direction_is_clear_of_the_k_point_error": true, "orbital_moments_μB": {"spins along c": {"Sc1": -0.004, "Sc2": 0.0, "Co": 0.055}, "spins along a": {"Sc1": -0.006, "Sc2": -0.005, "Co": 0.045}}}, "structure": {"cell": {"a": 6.813, "c": 13.931}, "sites": [["Sc", "4c", 0, 0, 0], ["Sc", "16l", 0.1685, 0.6685, 0.1333], ["Co", "8h", 0.3823, 0.8823, 0], ["Sb", "4a", 0, 0, 0.25]], "relaxed_in": "r²SCAN", "starting_structure": "a calculated one from the Alexandria database"}, "ground_state": {"method": "r²SCAN", "program": "dft", "energy_above_hull_meV_per_atom": 67, "magnetic_order": "ferrimagnetic"}, "notes_on_the_results": {"notes": ["Spin–orbit coupling is added to the collinear state by second variation. In r²SCAN the spin moments within atomic spheres are Sc1 −0.28, Sc2 −0.14, Co 1.00 μB.", "The easy axis is c. Spins at right angles to it, along a, cost 0.057 meV per magnetic atom more, so K = 0.114 MJ/m³, to within about 0.006 from the k-points and how they are summed.", "In meV per magnetic atom, the energy along a less that along c is made of +0.055 from spin–orbit coupling in second variation with smearing, +0.006 from removing the smearing and −0.003 from the dipolar fields between the atoms (without a sample's shape). Half the change in each element's spin–orbit energy is Sc −0.008, Co +0.052, Sb +0.010. That splits what two elements cause together equally between them, and would add up to the first part if second order were exact.", "Orbital moments are means over a site's atoms, projected on orthogonalised (Löwdin) atomic orbitals, in second variation, and positive where parallel to the atom's spin.", "The dipolar part is summed over the spin density of the run without spin–orbit coupling. It leaves out each atom's field on itself, taking an atom to be all the points that lie nearest to it.", "In its projected form, r²SCAN sees the spin density only along the direction that is being tested, so a tilt of the spins away from that direction has no exchange field. Symmetry lets the spins cant when they lie along some of these directions. The projected form leaves out the energy of that canting, which can exceed the whole anisotropy, and reverse its sign.", "The finest k-mesh has 1,176 points. The directions' energies are summed on it by tetrahedra, which have no smearing but converge more slowly with the k-mesh. The density, the spin and orbital moments and the elements' shares have a Gaussian smearing of 0.1 eV. The PAW data and the cutoff, of 561 eV, are the defaults of the DFT code."]}, "run_times": {"this_property": ["r²SCAN single point (16 atoms, 147 k-points, spin-polarised): 1.7 min on 4 vCPUs (Intel Xeon).", "NumPy and SciPy, dipolar sum over the spin density: 18 s on 4 vCPUs (Intel Xeon).", "r²SCAN single point with force-theorem magnetic anisotropy, continued from the converged state (16 atoms, 147 k-points, 1,176-point k-mesh for the non-self-consistent bands, spin-polarised): 7.1 min on 4 vCPUs (Intel Xeon).", "Together these used 36 vCPU-minutes."]}}